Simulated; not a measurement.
{"formula": "Zr2TcTl", "space_group": "P4/mmm", "property": "optical response and colour of a metal", "method": {"name": "r²SCAN", "program": "dft", "known_error": "In our tests on 21 metals, its reflectance near 633 nm missed the measured one by 4 percentage points in the median, but by 19 to 28 in copper, TiN and AuAl₂, and in an earlier test by 38 in VN."}, "notes": ["The spectrum is that of independent particles, without local fields or spin–orbit coupling. The free electrons' damping isn't calculated, but taken as 0.1 eV. The transitions between bands are smeared by 0.1 eV, and their lifetimes, which would smooth peaks and dips, are left out.", "A reflectance is a flat surface's at normal incidence, and the colour is that of its mirror reflection in daylight. They and ε are means over polarisations. The film is free-standing and has that mean ε, and the sunlight is AM1.5G. The sphere is far smaller than the wavelength, and a value for a range is a mean over photon energy.", "The lowest plasmon is taken as the first energy at which ε₁ rises through zero with an ε₂ under 2, or under 5 if that zero is sharp. The strongest peak of energy loss can lie far higher. Over 8 eV ε₁ often grazes zero, so the plasmon can be many eV wide, and another zero could have counted. Its energy hasn't been tested against measurement."], "values": {"unscreened_plasma_energy_of_free_electrons_eV": 3.0, "polarisation_of_plasmon_and_onset": "none, as they are those of the mean ε", "lowest_plasmon_eV": 12.6, "interband_onset_eV": null, "reflectance_percent": {"450 nm": 57, "550 nm": 57, "633 nm": 59, "650 nm": 60}, "permittivity_at_633_nm": {"ε1": 5.2, "ε2": 33}, "interband_ε2": {"0.5 eV": 54, "0.75 eV": 39, "1 eV": 25, "1.25 eV": 23, "1.5 eV": 27, "2 eV": 31, "3 eV": 22, "5 eV": 12}, "colour_CIELAB": {"L*": 80, "a*": 0, "b*": 0, "C*": 1}, "sunlight_absorbed_by_an_opaque_piece_percent": 43, "daylight_through_a_10_nm_film_percent": 14, "width_of_hyperbolic_range_eV": 0.0, "absorption_of_a_small_sphere_in_water_um2_per_um3": {"400 to 700 nm": 9.2, "700 to 1350 nm": 3.1}, "mean_interband_ε2_from_800_to_2500_nm": 32}, "structure": {"cell": {"a": 3.342, "c": 7.271}, "sites": [["Zr", "2g", 0, 0, 0.2145], ["Tc", "1c", 0.5, 0.5, 0], ["Tl", "1d", 0.5, 0.5, 0.5]], "relaxed_in": "r²SCAN", "starting_structure": "a calculated one from the Alexandria database"}, "ground_state": {"method": "r²SCAN", "program": "dft", "energy_above_hull_meV_per_atom": 0, "magnetic_order": "none"}, "notes_on_the_results": {"notes": ["The mean ε₁ first rises through zero at 0.41 eV, but with an ε₂ of 67 that is too damped to count as a plasmon. The lowest zero that is sharp, or has little loss, is the plasmon at 12.60 eV.", "Up to 8 eV, the mean ε₂ of the transitions between bands has a local peak of 41 at 1.8 eV. It is already over 1 at 0.3 eV, the lowest energy that is looked at, so no onset is given. A clear window, in which it stays under 1 just above the plasmon, is looked for only where the plasmon lies under 5 eV.", "The absorption of a small sphere of it in water has no strong, clear peak between 0.5 and 5 eV, but rises to 38 μm² per μm³ by 5 eV. The sphere's plasmon needs ε₁ near −3.5 and a small ε₂.", "From 2.57 eV to 3.27 eV, ε₁ is negative for one polarisation and positive for another, and that is the widest of several such stretches. But to count as hyperbolic it has to be larger in size than ε₂ in both, and no such range is 0.05 eV wide. Within that stretch it comes nearest at 3.11 eV, where ε is −2.3 + 20i across c and 2.9 + 25i along c."]}, "run_times": {"this_property": ["r²SCAN single point with independent-particle optics (4 atoms, 726 k-points, 363-point k-mesh for the optics, 66 bands, k·p interpolation between the k-points): 39 s on 4 vCPUs (Intel Xeon)."]}}